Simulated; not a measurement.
{"formula": "SrNiPdBi2", "space_group": "P2_1/m", "property": "Bader charges", "method": {"name": "r²SCAN, with Bader's analysis of the density", "program": "our DFT code", "known_error": "In our tests on over 100 crystals, our DFT code's and VASP's mean charges of an element differed by 0.01 e in the median, and by about 0.3 e at most, in perchlorates, where our DFT code's match a calculation with all the electrons."}, "notes": ["A Bader charge is not an oxidation state: in a salt it's usually smaller, and in an alloy it also counts how the atoms share the space.", "Our own script averages the atoms' charges, and gives any maximum of the density on a bond between two like atoms of a non-metal or metalloid to those atoms.", "Electrons between the atoms, as in an electride, count as an atom's unless the density has a maximum there.", "The values leave out spin–orbit coupling."], "values": {"mean_charges_e": {"Sr": 1.42, "Ni": -0.37, "Pd": -0.6, "Bi": -0.22}, "mean_basin_volumes_Å3": {"Sr": 19.9, "Ni": 17.5, "Pd": 22.8, "Bi": 29.6}}, "structure": {"cell": {"a": 4.822, "b": 4.771, "c": 10.377, "beta": 91.15}, "sites": [["Sr", "2e", 0.2434, 0.25, 0.2388], ["Ni", "2e", 0.2521, 0.25, 0.6141], ["Pd", "2e", 0.7887, 0.25, 0.9998], ["Bi", "2e", 0.2738, 0.25, 0.863], ["Bi", "2e", 0.7491, 0.25, 0.5003]], "relaxed_in": "r²SCAN", "starting_structure": "a calculated one, made by putting other elements into a structure from the Materials Project or the Crystallography Open Database and relaxing it with the learned potential PET-OMat"}, "ground_state": {"method": "r²SCAN", "program": "our DFT code", "energy_above_hull_meV_per_atom": 45, "magnetic_order": "none"}, "run_times": {"this_property": ["Our DFT code, r²SCAN single point with Bader charges (10 atoms, 360 k-points): 14 s on 16 vCPUs (AMD EPYC)."]}}